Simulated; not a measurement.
{"formula": "La4Cu6MnS10", "space_group": "P-1", "property": "a calculation that gave no result", "of": "the paramagnet's gap, local moment and mass enhancement, from its frontier d bands alone", "method": {"name": "DMFT on the frontier bands, starting from the crystal as relaxed in r²SCAN", "program": "Quantum ESPRESSO 7.5", "settings": {"bands": "r2scan", "kelvin": 600}, "in_general": "Dynamical mean-field theory, by quantum Monte Carlo without magnetic order, on only the r²SCAN d bands at the Fermi level, which must stand apart. U and J come from the constrained RPA, raised by 15% (PBEsol's by 30%) where only some d orbitals count. Only density–density terms are kept. Correlations between atoms, spin–orbit coupling and other bands, which may narrow a gap, are left out. Quantum ESPRESSO gives the bands, our DFT code U and J, w2dynamics the impurity's solution, and TRIQS the lattice sums. Our own scripts choose the bands, run the loop, fit the self-energy, and derive gaps, masses and γ."}, "notes": ["Its times may leave out other runs that it had begun."], "structure": {"cell": {"a": 6.604, "b": 7.301, "c": 8.822, "alpha": 83.56, "beta": 74.3, "gamma": 89.86}, "sites": [["La", "2i", 0.2234, 0.426, 0.6722], ["La", "2i", 0.4421, 0.0899, 0.2523], ["Cu", "2i", 0.057, 0.8391, 0.5492], ["Cu", "2i", 0.1671, 0.4041, 0.0734], ["Cu", "2i", 0.2764, 0.7039, 0.1543], ["Mn", "1a", 0, 0, 0], ["S", "2i", 0.0293, 0.9142, 0.283], ["S", "2i", 0.1802, 0.4069, 0.3315], ["S", "2i", 0.1804, 0.6924, 0.9187], ["S", "2i", 0.372, 0.2056, 0.9258], ["S", "2i", 0.41, 0.7707, 0.4997]], "relaxed_in": "r²SCAN", "starting_structure": "a measured one from the Crystallography Open Database"}, "notes_on_the_results": {"notes": ["In r²SCAN without spin, Mn's d bands at the Fermi level lie too near its other d bands to be treated without them, given Hund's coupling, and other bands cross those."]}, "run_times": {"this_calculation": ["Quantum ESPRESSO, r²SCAN ground state and orbital-projected bands (21 atoms): 62 min on 16 vCPUs (AMD EPYC)."]}}